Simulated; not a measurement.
{"formula": "CuHgCoF6", "space_group": "C2/c", "property": "magnetic ground state among collinear orders", "method": {"name": "r²SCAN+U (U = 2.3 eV on Co)", "program": "dft", "known_error": "On oxides and halides with a U in our tests, it told rightly whether a magnet has a net moment or is an antiferromagnet in 158 of 184, missed measured ordered moments by 0.3 μB on average, and gave an order to 10 of 11 that really have none. Its competing phases and elements may have used any of our builds. Put on one zero, their energies agreed within 0.13 meV per atom in nine of ten, but about one magnetic run in fifty ended in another state."}, "notes": ["The moments are spins alone, and a site's is that within a sphere whose radius is about 0.4 of its atom's shortest bond.", "A label such as F3 counts that element's sites, in the structure's order.", "The values with spin–orbit coupling rest on a further run, with no atom moved and the spins started along c. All the others leave it out."], "caution": "Some of these results are doubtful; see the notes after them.", "values": {"magnetic_order": "antiferromagnetic", "kind_of_order_is_decided_in_this_method": false, "net_moment_μB_per_formula_unit": 0.0, "site_moments_μB": {"Cu": [0.77, -0.77], "Co": [2.64, -2.64], "F3": [0.08, -0.08]}, "with_spin_orbit": {"sizes_of_spin_moments_μB": {"Cu": 0.76, "Co": 2.63}}, "without_it_on_the_same_k_points": {"sizes_of_spin_moments_μB": {"Cu": 0.77, "Co": 2.64}}, "list_of_orders_from_another_structure_or_filling": [{"order": "the ground state's order (spins opposed in 1/3 of the Co–Cu pairs at 3.07 Å and half at 4.85 Å)", "energy_meV_per_magnetic_atom": -43}, {"order": "spins opposed in 2/3 of the Co–Cu pairs at 3.07 Å and all at 4.85 Å", "energy_meV_per_magnetic_atom": -43}, {"order": "spins opposed in 2/3 of the Co–Cu pairs at 3.07 Å and half at 4.85 Å", "energy_meV_per_magnetic_atom": -43}, {"order": "spins opposed in 1/3 of the Co–Cu pairs at 3.07 Å and none at 4.85 Å", "energy_meV_per_magnetic_atom": -29}, {"order": "parallel spins", "energy_meV_per_magnetic_atom": 0}, {"order": "Co opposed to Cu (spins opposed in all of the Co–Cu pairs at 3.07 Å and all at 4.85 Å)", "energy_meV_per_magnetic_atom": 4.5}]}, "structure": {"cell": {"a": 5.562, "b": 8.968, "c": 9.711, "beta": 91.2}, "sites": [["Cu", "4e", 0, 0.337, 0.25], ["Hg", "4a", 0, 0, 0], ["Co", "4e", 0, 0.6749, 0.25], ["F", "8f", 0.1375, 0.4969, 0.3571], ["F", "8f", 0.1543, 0.1707, 0.874], ["F", "8f", 0.1777, 0.1877, 0.3494]], "relaxed_in": "r²SCAN+U (U = 2.3 eV on Co)", "starting_structure": "a calculated one from the Alexandria database"}, "ground_state": {"method": "r²SCAN+U", "program": "dft", "energy_above_hull_meV_per_atom": 34}, "notes_on_the_results": {"notes": ["By their coarse meshes of k-points, the list's energies can be several meV off.", "The crystal's relaxation began in space group P-31c with 18 atoms in the primitive cell, and didn't keep that symmetry.", "The magnetic order is undecided, since the lowest states are too close to rank with confidence. One of them has a net moment of 2.0 μB per formula unit, and the values are for another. Spins are opposed in all of the Co–Cu pairs at 3.03 Å and in none at 3.14 Å.", "This is the lowest state found from 19 collinear starts. The list's distances and energies, per Cu or Co atom, are from rougher runs with fewer k-points, on the structure to which parallel spins first relaxed. With the two compared states relaxed and with the full k-points, this state lies 1.5 meV per Cu or Co atom below parallel spins. The list leaves out further states, from −29 up. In the list, the states at 0 and +4.5 are metals.", "Parallel spins gain 168 meV per Cu or Co atom on leaving the crystal's symmetry, under which the electrons share a degenerate level's orbitals equally. That comes from filling some of those orbitals rather than others, together with the distortion, and mostly from the filling if the atoms hardly move. The comparison of the orders allows for it.", "The list is from before parallel spins gained 168 meV per Cu or Co atom, so its differences hold much of that gain, and aren't couplings of the spins.", "The electrons with a U may settle in several states, and this is the lowest that a search found in this cell.", "The crystal has moments on Cu, which has no U, and in our tests on such compounds the gap in r²SCAN+U was typically a third of HSE06's."]}}